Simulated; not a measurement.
{"formula": "Ca2ZnSn", "space_group": "Amm2", "property": "electric field gradients and quadrupole couplings", "method": {"name": "r²SCAN", "program": "dft", "known_error": "In our tests on 74 crystals, 83 quadrupole couplings of various elements lay typically 10% from the measured ones, and within 25% four times in five, though small ones can be far off."}, "notes": ["The gradients are for atoms at rest. Vzz is the tensor's principal value of largest size. A coupling is the size of eQVzz/h, for the isotope's tabulated quadrupole moment Q (Stone, IAEA, INDC(NDS)-0833, 2021). A site's number counts its element's sites in the structure's order.", "Spin–orbit coupling is left out, which can move the gradients at and beside Sn. In our tests it moved some heavy elements' by next to nothing, and Bi's in Bi₂Se₃ by over half."], "caution": "Some of these results are doubtful; see the notes after them.", "structure": {"cell": {"a": 4.456, "b": 4.551, "c": 11.294}, "sites": [["Ca", "2a", 0, 0, 0], ["Ca", "2b", 0.5, 0, 0.2819], ["Zn", "2a", 0, 0, 0.7091], ["Sn", "2b", 0.5, 0, 0.5721]], "relaxed_in": "r²SCAN", "starting_structure": "a calculated one from the Open Quantum Materials Database"}, "values": {"sites": {"Ca1": {"Vzz_1e21_V_per_m2": 0.57, "asymmetry": 0.74, "isotope": "43Ca", "quadrupole_coupling_size_MHz": 0.56, "highest_NQR_line_MHz": 0.113}, "Ca2": {"Vzz_1e21_V_per_m2": -1.07, "asymmetry": 0.22, "isotope": "43Ca", "quadrupole_coupling_size_MHz": 1.06, "highest_NQR_line_MHz": 0.226}, "Zn": {"Vzz_1e21_V_per_m2": 4.92, "asymmetry": 0.48, "Vzz_axis": "along b", "isotope": "67Zn", "quadrupole_coupling_size_MHz": 14.5, "highest_NQR_line_MHz": 4.17}, "Sn": {"Vzz_1e21_V_per_m2": 7.97, "asymmetry": 0.68}}}, "ground_state": {"method": "r²SCAN", "program": "dft", "energy_above_hull_meV_per_atom": 98, "magnetic_order": "none"}, "notes_on_the_results": {"notes": ["At Ca1, Ca2 and Sn, a coarser mesh of k-points may change the gradient by up to a quarter, or by 0.04 × 10²¹ V/m² where it is small.", "The remaining notes are on the crystal's structure and ground state.", "Another structure of this formula, one from the Materials Project in space group Fm-3m, lies 33 meV per atom below the crystal."]}, "run_times": {"this_property": ["r²SCAN single point with electric field gradients, 2 runs (4 atoms): 23 s (3,600 k-points) and 1.7 min (9,000 k-points) on 16 vCPUs (Intel Xeon)."]}}